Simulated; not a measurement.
{"formula": "Cr2UVO8", "space_group": "Cmmm", "property": "refractive index and optical absorption", "method": {"name": "r²SCAN+U by independent particles, moved to HSE06's gap, without excitons, local fields, phonons or spin–orbit coupling", "program": "dft", "known_error": "We have no test on magnets, and in our tests on 54 other crystals with direct gaps over 1.2 eV, it missed the refractive index measured below the gap by 3% on average."}, "notes": ["Spin–orbit coupling, which is left out, may change the gap and this spectrum.", "HSE06 can hold up moments and open a false gap in a compound that is really a metal, as many with one d electron or a mixed valence are.", "The onsets share the error of HSE06's gap. In our tests on 44 magnetic insulators of 3d metals, HSE06 missed the measured gap, mostly an edge of absorption, by 0.7 eV on average, and was usually too wide.", "Coordinates of k are in the reciprocal axes of the conventional cell.", "The remaining notes are on the crystal's structure and ground state.", "In our tests on oxides, the gap in r²SCAN with a U missed measured ones by 0.5 eV on average, and was about as often too wide as too narrow.", "r²SCAN+U can choose the wrong magnetic order, or give one to a crystal that really has none."], "caution": "Some of these results are doubtful; see the notes after them.", "structure": {"cell": {"a": 6.449, "b": 6.548, "c": 6.225}, "sites": [["Cr", "4k", 0, 0, 0.2656], ["U", "2b", 0.5, 0, 0], ["V", "2c", 0.5, 0, 0.5], ["O", "4g", 0.1857, 0, 0], ["O", "4h", 0.2046, 0, 0.5], ["O", "8n", 0, 0.301, 0.2645]], "relaxed_in": "r²SCAN+U (U = 1 eV on Cr, 1 eV on uranium and 1 eV on V)", "starting_structure": "a calculated one from the Alexandria database"}, "values": {"refractive_index_at_long_wavelengths": 2.49, "electronic_permittivity": 6.2, "refractive_index_at_589_nm": 2.71, "refractive_index_at_589_nm_by_polarisation": {"along a": 2.92, "along b": 2.49, "along c": 2.7}, "birefringence_at_long_wavelengths": 0.308, "birefringence_at_589_nm": 0.435, "abbe_number": null, "onset_of_direct_absorption_at_1_per_μm_eV": 2.54, "onset_above_band_gap_eV": 0.63, "onset_of_direct_absorption_at_10_per_μm_eV": 2.88, "direct_absorption_at_589_nm_per_μm": 0, "efficiency_of_an_ideal_solar_cell_0.5_μm_thick_by_direct_absorption_percent": 10.5}, "ground_state": {"method": "r²SCAN+U", "program": "dft", "energy_above_hull_meV_per_atom": 66, "magnetic_order": "ferromagnetic"}, "notes_on_the_results": {"notes": ["Every transition is moved up by 1.37 eV, which makes the least direct gap 2.11 eV, as in HSE06. The band gap in HSE06 is 1.91 eV, and without phonons nothing is absorbed between the two.", "The transition across r²SCAN+U's least direct gap, at the zone-boundary point k = (0, 1, 0), is forbidden or nearly so: its Kane energy 2|p|²/m is under 0.01 eV. No transition at that point up to 3.0 eV higher has a mean Kane energy of 1 eV.", "Direct absorption that is under 1 per μm, but can still matter in a thick piece, begins at the least direct gap of 2.11 eV.", "Some polarisation reaches 1 per μm at 2.50 eV, and at 2.68 eV all of them do, a spread of 0.18 eV. By axis, it is first reached at 2.54 eV along a, 2.68 eV along b and 2.50 eV along c.", "Up to 9 eV, the mean ε₂, smoothed by 0.1 eV, has peaks of 4.9 at 3.2 eV, 3.7 at 4.1 eV, 6.6 at 6.0 eV and 6.4 at 7.4 eV.", "The mean index rises by 0.2654 from 656 to 486 nm, for an Abbe number of 6.4, which doesn't count, since the crystal absorbs at or near those wavelengths.", "Sunlight (AM1.5G) offers 16.7 mA/cm² above the band gap of 1.91 eV, of which a film 500 nm thick on a mirror, with no reflection at its front, absorbs 7.1 by direct transitions. With only the radiative loss of a perfect absorber with that gap, a film's efficiency would be 10.5%. That is as uncertain as the absorption near the edge.", "The shift exceeds the gap that it corrects, so the strength of the absorption near the edge is uncertain. Where that absorption is strong, the index is uncertain too, even at long wavelengths. In a magnet one shift for all transitions is crude, and those within an ion's own shell, which colour many such crystals, are missing. With uranium, spin–orbit coupling could lower the edge by anything from almost nothing to about 1.2 eV, and no value from this spectrum is corrected for that. If p, d or f levels of uranium form a band edge, spin–orbit coupling mixes them, which can brighten a weak or forbidden transition, though not one that parity forbids, and can shrink the spread between polarisations. r²SCAN+U misplaces the f levels of uranium, so the transitions from or to them are unreliable."]}, "run_times": {"this_property": ["HSE06 single point with band energies (12 atoms, 64 k-points, bands at 1 k-point, spin-polarised): 1.7 min on 16 vCPUs (Intel Xeon).", "r²SCAN+U single point with independent-particle optics, 2 runs (12 atoms, 384 k-points, spin-polarised): 33 s (1 k-point for the optics, 43 empty bands) and 5.3 min (59 empty bands, k·p interpolation between the k-points) on 16 vCPUs (Intel Xeon).", "Together these used 2.0 vCPU-hours."]}}